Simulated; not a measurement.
{"formula": "Ca2Ta2O7", "space_group": "Fd-3m", "property": "pair of antisites", "of": {"defect": "Ca and Ta on each other's sites", "charge": 0}, "method": {"name": "r²SCAN supercell, relaxed in a fixed cell", "program": "dft", "known_error": "It wasn't checked against measurement; in seven tests a larger cell changed it by up to 0.34 eV, and may change it by more where the two atoms aren't neighbours or leave their sites."}, "notes": ["Two nearby atoms of unlike elements, from among Ca and Ta, were exchanged in a supercell of 88 atoms that repeats every 10.4 Å, and all atoms were relaxed in the fixed cell.", "Only the neutral defect was calculated, though in a crystal with a gap a charged one may cost less.", "The values leave out spin–orbit coupling.", "The remaining notes are on the crystal's structure and ground state.", "A real form can lie above another if it is made at high pressure or temperature. DFT can also misrank two forms, as r²SCAN puts rutile above anatase, and hcp Co above bcc.", "The gap in r²SCAN is typically 20 to 30% too narrow, by our tests."], "values": {"energy_to_exchange_two_nearby_atoms_eV": 1.29}, "structure": {"origin_choice": 2, "cell": {"a": 10.432}, "sites": [["Ca", "16c", 0, 0, 0], ["Ta", "16d", 0.5, 0.5, 0.5], ["O", "8a", 0.125, 0.125, 0.125], ["O", "48f", 0.4326, 0.125, 0.125]], "relaxed_in": "r²SCAN", "starting_structure": "a measured one from the Crystallography Open Database"}, "ground_state": {"method": "r²SCAN", "program": "dft", "energy_above_hull_meV_per_atom": 15, "magnetic_order": "none"}, "notes_on_the_results": {"notes": ["The pair is Ca–Ta (3.69 Å), whose exchange takes 1.29 eV.", "The mean distance to the atoms that were nearest to each site goes from 2.26 to 1.89 Å with Ta on Ca's site (2 O) and from 1.97 to 2.22 Å with Ca on Ta's site (6 O). The distances that shorten by 0.4 Å or more, to under 3.6 Å, are 2 O–Ta from 2.65 to 1.94 Å, 1 O–Ta from 2.65 to 2.16 Å, 1 Ca–Ta from 3.69 to 3.28 Å, 1 Ta–Ta from 3.69 to 3.28 Å, 1 O–Ta from 4.18 to 3.60 Å, 2 O–O from 3.21 to 2.73 Å and 3 more, which may include new bonds. One Ta atom moves by 0.6 Å.", "The crystal's gap in r²SCAN is 2.77 eV, and the swap leaves no level deep in it, and no free electrons or holes.", "A learned potential (PET-OMat) gave DFT its first guess. It also pushed the atoms around this pair to look for other minima, and the lowest that it reached in that way led DFT to the form that counts. Also relaxed: the same pair from its first guess, 0.18 eV higher.", "The remaining notes are on the crystal's structure and ground state.", "The crystal lies 15 meV per atom above another structure of this formula, one built by analogy with a form of Ca₂Nb₂O₇, in space group P2_1."]}, "run_times": {"this_property": ["The learned potential PET-OMat, relaxations of a supercell with an antisite pair (88 atoms, 1 defect position): 65 s on 16 vCPUs (Intel Xeon).", "r²SCAN relaxation in a fixed cell, 3 runs (88 atoms, 4 k-points): from 23 s to 26 s (both of those: 6 steps) on 16 vCPUs (AMD EPYC), summing to 72 s.", "r²SCAN single point, 5 runs (88 atoms): from 22 s (4 k-points, spin-polarised) to 85 s (3×3×3 k-mesh) on 16 vCPUs (AMD EPYC), summing to 3.1 min.", "r²SCAN single point, 2 runs (22 atoms): 5 s (16 k-points) and 9 s (108 k-points) on 4 vCPUs (AMD EPYC).", "Together these used 87 vCPU-minutes.", "Its runs, timed or not, include those on the perfect crystal."]}}